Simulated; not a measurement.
{"formula": "CrTcO4Cl", "space_group": "P-1", "property": "effective masses", "method": {"name": "r²SCAN+U without spin–orbit coupling or phonons, as the bare bands' conductivity masses, averaged over each edge's carriers at 300 K", "program": "The DFT code and BoltzTraP2 26.3.1"}, "notes": ["A carrier's mass is the harmonic mean over directions.", "The distance to the next band is the least at one k-point, among the states within 0.1 eV of the edge.", "The moments are held in their order, which a real crystal may have lost at 300 K. Another order, even of nearly the same energy, can halve or double a heavy mass.", "These masses can depend strongly on the U, and with the same U two codes differed by a quarter in one of our tests. Real carriers in such a crystal may hop as small polarons, which are left out.", "The remaining notes are on the crystal's structure and ground state.", "r²SCAN+U can choose the wrong magnetic order, or give one to a crystal that really has none."], "caution": "Some of these results are doubtful; see the notes after them.", "values": {"electron_mass_mₑ": 11, "electron_masses_by_direction_mₑ": {"at 3° from b": 6.3, "at 17° from a": 11, "at 11° from the normal to the ab plane": 37}, "electron_density_of_states_mass_mₑ": 7.7, "effective_density_of_conduction_states_at_300_K_per_cm3": 5.3e+20, "distance_to_the_next_conduction_band_of_its_spin_eV": 0.0, "hole_mass_mₑ": 7.0, "hole_masses_by_direction_mₑ": {"at 16° from [1−11]": 3.5, "at 17° from [111]": 10, "at 13° from [10−1]": 21}, "hole_density_of_states_mass_mₑ": 6.3, "effective_density_of_valence_states_at_300_K_per_cm3": 4e+20, "distance_to_the_next_valence_band_of_its_spin_eV": 0.13}, "structure": {"cell": {"a": 5.279, "b": 5.604, "c": 8.094, "alpha": 105.69, "beta": 98.99, "gamma": 105.11}, "sites": [["Cr", "2i", 0.0726, 0.1989, 0.2229], ["Tc", "2i", 0.3017, 0.3457, 0.6707], ["O", "2i", 0.0709, 0.5233, 0.678], ["O", "2i", 0.2106, 0.0586, 0.7254], ["O", "2i", 0.3171, 0.2421, 0.4457], ["O", "2i", 0.3865, 0.4456, 0.1873], ["Cl", "2i", 0.1967, 0.8519, 0.0582]], "relaxed_in": "r²SCAN+U (U = 1 eV on Cr)", "starting_structure": "a calculated one from the Alexandria database"}, "ground_state": {"method": "r²SCAN+U", "program": "dft", "energy_above_hull_meV_per_atom": 78, "magnetic_order": "antiferromagnetic"}, "notes_on_the_results": {"notes": ["The gap of these bands, 0.54 eV, is well under HSE06's, 1.76, but HSE06 can overstate the gaps of such compounds, so either may be the nearer.", "The real crystal may be a metal, without these band edges.", "The magnetic cell is twice as large as the crystal's primitive cell. That folds the bands, so the next band can be the same one, brought from another wavevector.", "The remaining notes are on the crystal's structure and ground state.", "The crystal's relaxation began in space group C2/m with 14 atoms in the primitive cell, and didn't keep that symmetry.", "The crystal has moments on Tc, which has no U, and in our tests on such compounds the gap in r²SCAN+U was typically a third of HSE06's."], "on_the_method": {"known_error": "We have no test on magnets or on bands as narrow as its electrons' and holes', whose masses depend strongly on the functional and the U, and whose real carriers often hop as small polarons."}}, "run_times": {"this_property": ["r²SCAN+U single point with band energies, 4 runs (28 atoms, 216 k-points, spin-polarised): from 77 s (bands at 71 k-points) to 2.9 min (bands at 320 k-points) on 16 vCPUs (Intel Xeon), summing to 8.4 min.", "BoltzTraP2, band interpolation and Boltzmann transport (28 atoms, 14 bands, 329 irreducible k-points): 6 s on 4 vCPUs (Intel Xeon).", "Together these used 2.3 vCPU-hours."]}}